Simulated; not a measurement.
{"formula": "Mn2VSe3", "space_group": "P2_1/m", "property": "electric field gradients and quadrupole couplings", "method": {"name": "r²SCAN+rVV10", "program": "dft", "known_error": "In our tests on 74 crystals, none a known magnet or with a U, 83 quadrupole couplings lay typically 10% from the measured ones, but small ones can be far off, and in four salts with nearly degenerate d orbitals Fe's Mössbauer splittings were mostly 1.6 to 3 times too large."}, "notes": ["The gradients are for atoms at rest. Vzz is the tensor's principal value of largest size. A coupling is the size of eQVzz/h, for the isotope's tabulated quadrupole moment Q (Stone, IAEA, INDC(NDS)-0833, 2021). A site's number counts its element's sites in the structure's order.", "The gradients are those of the magnetic state, whose order, uneven filling of the orbitals or slight distortion can give a site a gradient or an asymmetry that the structure's symmetry forbids. Where it makes a site's atoms differ, the largest is given. An NQR line leaves out the hyperfine field of that order, which would split it.", "The remaining notes are on the crystal's structure and ground state.", "Without a U, r²SCAN+rVV10 can turn an insulating sulfide or selenide with moments into a metal, as r²SCAN did GaV₄S₈ in our tests, though most such metals had no gap in HSE06 either.", "r²SCAN+rVV10 can give a metal moments that are too large, or that the real one lacks, and can choose the wrong order.", "r²SCAN's large moments on Mn made several metals' volumes over 5% too large in our tests."], "caution": "The crystal's structure or ground state is in some doubt; see the notes after the results.", "values": {"sites": {"Mn1": {"Vzz_1e21_V_per_m2": 5.05, "asymmetry": 0.76, "isotope": "55Mn", "quadrupole_coupling_size_MHz": 40.3, "highest_NQR_line_MHz": 11.1}, "Mn2": {"Vzz_1e21_V_per_m2": 2.18, "asymmetry": 0.68, "isotope": "55Mn", "quadrupole_coupling_size_MHz": 17.4, "highest_NQR_line_MHz": 4.85}, "V": {"Vzz_1e21_V_per_m2": 2.08, "asymmetry": 0.14, "Vzz_axis": "towards a neighbouring Se", "isotope": "51V", "quadrupole_coupling_size_MHz": 2.62, "highest_NQR_line_MHz": 0.56}, "Se1": {"Vzz_1e21_V_per_m2": 4.13, "asymmetry": 0.0}, "Se2": {"Vzz_1e21_V_per_m2": -8.11, "asymmetry": 0.54}, "Se3": {"Vzz_1e21_V_per_m2": -6.91, "asymmetry": 0.71}}}, "structure": {"cell": {"a": 6.936, "b": 3.806, "c": 9.792, "beta": 97.55}, "sites": [["Mn", "2e", 0.0941, 0.25, 0.4139], ["Mn", "2e", 0.6259, 0.25, 0.0778], ["V", "2e", 0.1806, 0.25, 0.7092], ["Se", "2e", 0.5386, 0.25, 0.8206], ["Se", "2e", 0.7234, 0.25, 0.4637], ["Se", "2e", 0.9781, 0.25, 0.1637]], "relaxed_in": "r²SCAN+rVV10", "starting_structure": "a calculated one from the Alexandria database"}, "ground_state": {"method": "r²SCAN+rVV10", "program": "dft", "energy_above_hull_meV_per_atom": 184, "magnetic_order": "antiferromagnetic"}, "notes_on_the_results": {"notes": ["By Löwdin's projections, V's d orbitals hold 3.83 electrons, and dxy + dx²−y² − (dxz + dyz)/2 − dz² is +0.09, with z along the axis of Vzz. These counts move charge from anions to cations, so they compare only between sites with like neighbours, and to about 0.03 electron. A positive imbalance makes Vzz more positive, but uneven p orbitals, which aren't counted, often outweigh it.", "At Mn1, Mn2, Se1, Se2 and Se3, a coarser mesh of k-points may change the gradient by up to a quarter, or by 0.04 × 10²¹ V/m² where it is small.", "The remaining notes are on the crystal's structure and ground state.", "The crystal's relaxation moved far from the starting structure."]}, "run_times": {"this_property": ["r²SCAN+rVV10 single point with electric field gradients, 2 runs (24 atoms, spin-polarised): 98 s (180 k-points) and 4.2 min (420 k-points) on 16 vCPUs (AMD EPYC).", "r²SCAN+rVV10 single point (24 atoms, 180 k-points, spin-polarised): 2.2 min on 16 vCPUs (AMD EPYC).", "Together these used 2.2 vCPU-hours."]}}